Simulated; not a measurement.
{"formula": "Ti5Nb2Mo4", "space_group": "P-1", "property": "orbital make-up of the electronic states", "method": {"name": "r²SCAN, with Löwdin's projections of the states", "program": "our DFT code", "known_error": "In our tests on 61 crystals, our DFT code and VASP agreed within 0.05 eV on a centre and 1 point on a share nine times in ten, but another choice of orbitals often changes a share by 10 to 60% of itself, and typically moves a centre by 0.1 eV, or by 0.3 for an early metal's d and 0.7 for a metal's p."}, "notes": ["Our DFT code projects the states on free atoms' orbitals, made orthogonal by Löwdin's method, and our own script averages over energy, so counts and shares are approximate.", "A shell's centre is the mean energy of the middle 80% of its filled states, over all its element's atoms, and its marks are the means around their 10% and 90% points. Its count includes its share of the bonds, so a formally empty shell has one too.", "Energies are from the Fermi level, and states are counted down to −17 eV. A shell may have gaps between its marks, so its centre is a mean and needn't be a level. Weight in a distant band can pull a mark far out, and the centre too.", "Densities of states are of both spins, and are converged to about 5%, except beside narrow peaks and in dips. Those at the Fermi level are averaged over about 0.1 eV, so beside a steep edge they take in its tail.", "The rest of the states lies in shells that aren't named, such as most elements' outer s, or in no orbital, as between the atoms. Most metals' empty p shells aren't projected on, so their neighbours' counts and shares take in part of that weight."], "structure": {"cell": {"a": 2.86, "b": 6.76, "c": 9.522, "alpha": 93.28, "beta": 93.94, "gamma": 96.87}, "sites": [["Ti", "1a", 0, 0, 0], ["Ti", "2i", 0.0929, 0.8016, 0.4559], ["Ti", "2i", 0.4379, 0.1132, 0.2744], ["Nb", "2i", 0.3856, 0.2762, 0.8171], ["Mo", "2i", 0.1817, 0.6325, 0.913], ["Mo", "2i", 0.2712, 0.4564, 0.3615]], "relaxed_in": "r²SCAN", "starting_structure": "a calculated one from the Alexandria database"}, "values": {"filled_shells": {"Ti 3d": {"electrons_per_atom": 2.9, "centre_eV": -1.25, "lower_mark_eV": -3.0, "upper_mark_eV": -0.2}, "Nb 4d": {"electrons_per_atom": 4.4, "centre_eV": -1.9, "lower_mark_eV": -3.6, "upper_mark_eV": -0.4}, "Mo 4d": {"electrons_per_atom": 5.3, "centre_eV": -2.13, "lower_mark_eV": -3.7, "upper_mark_eV": -0.6}}, "states_at_the_fermi_level_per_eV_per_atom": 1.2, "mean_states_per_eV_per_atom_in_ranges_from_the_fermi_level": {"−1.5 to 0 eV": 1.31, "−0.3 to 0 eV": 1.29, "0 to 0.3 eV": 1.14, "0 to 1.5 eV": 0.78}, "shares_at_the_fermi_level_percent": {"Ti 3d": 53, "Mo 4d": 20, "Nb 4d": 13, "the rest": 13}, "states_at_the_fermi_level_per_eV_per_atom_of_its_element": {"Ti 3d": 1.42, "Nb 4d": 0.87, "Mo 4d": 0.68}}, "ground_state": {"method": "r²SCAN", "program": "our DFT code", "energy_above_hull_meV_per_atom": 78, "magnetic_order": "none"}, "notes_on_the_results": {"notes": ["Within 1.5 eV of the Fermi level the density of states, per eV and atom and averaged over about 0.1 eV, is highest (1.44) at −0.85 eV. Within 1.5 eV of the Fermi level it is lowest (0.54) at +1.35 eV."]}, "run_times": {"this_property": ["Our DFT code, r²SCAN single point with density of states (11 atoms, 312 k-points, 1,610-point k-mesh for the density of states): 1.7 min on 16 vCPUs (Intel Xeon)."]}}